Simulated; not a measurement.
{"formula": "CdGeN2", "space_group": "Pna2_1", "property": "surface energy and band edges", "of": {"face": "(1 0 0)", "termination": "N, with CdGe at 0.23 Å beneath it as cut"}, "method": {"name": "r²SCAN on a slab, with HSE06 for the band edges that are marked so", "program": "dft", "known_error": "In our tests on ten faces, ionisation energies were on average 0.4 eV off in HSE06 and 0.8 in r²SCAN, and up to 1.1 and 1.7 too low (MgO), and seven faces' affinities 0.3 and 0.4 eV off on average, and up to 0.9 and 1.2; the surface energy is untested."}, "notes": ["The band edges are the crystal's own, and leave out the face's states in the gap.", "The cut breaks 5.3 Cd–N (2.27 Å) and 5.3 Ge–N (1.87 Å) bonds per nm², for the two new faces together.", "The slab is bare and stoichiometric. A learned potential (PET-OMat) chose its cut and starting positions, from which r²SCAN relaxed it, with its middle held. A reconstruction may have been missed.", "The remaining notes are on the crystal's structure and ground state.", "The gap in r²SCAN is typically 20 to 30% too narrow, by our tests."], "structure": {"cell": {"a": 5.613, "b": 6.891, "c": 5.425}, "sites": [["Cd", "4a", 0.0789, 0.1236, 0], ["Ge", "4a", 0.0662, 0.6254, 0.0033], ["N", "4a", 0.0475, 0.5928, 0.3435], ["N", "4a", 0.1143, 0.1576, 0.4151]], "relaxed_in": "r²SCAN", "starting_structure": "a calculated one from the Materials Project", "slab": {"atoms": 48, "thickness_A": 16.8, "surface_cell": {"a": 5.43, "b": 6.89, "gamma": 90.0}}}, "values": {"surface_energy_J_per_m2": 1.49, "ionisation_energy_eV": 5.92, "electron_affinity_eV": 4.48, "ionisation_energy_hse06_eV": 6.38, "electron_affinity_hse06_eV": 4.12, "gap_at_face_eV": 0.85, "filled_surface_states_above_valence_top_eV": 0.59, "tensile_surface_stress_averaged_over_directions_N_per_m": -0.4, "outer_atoms_move_out_from_slab_middle_A": {"N": 0.04}}, "ground_state": {"method": "r²SCAN", "program": "dft", "energy_above_hull_meV_per_atom": 0, "magnetic_order": "none"}, "run_times": {"this_property": ["The learned potential PET-OMat, first guess at the structure, which DFT may not use (16 atoms): 8 s on 4 vCPUs (Intel Xeon).", "The learned potential PET-OMat, screening and relaxations of candidate slabs, 3 runs (at most 128 atoms): from 68 s (1 face) to 8.3 min (14 faces) on 16 vCPUs, summing to 12 min.", "r²SCAN relaxation in a fixed cell (32 atoms, 9 k-points, cell with vacuum, 6 steps): 45 s on 4 vCPUs (AMD EPYC 9R45).", "r²SCAN relaxation in a fixed cell, 7 runs (cell with vacuum): from 18 s (32 atoms, 9 k-points, 5 steps) to 1.9 min (80 atoms, 15 k-points, 5 steps) on 16 vCPUs (AMD EPYC), summing to 5.0 min.", "r²SCAN single point, 12 runs: from 22 s (32 atoms, 30 k-points, cell with vacuum) to 20 min (160 atoms, 35 k-points, cell with vacuum) on 16 vCPUs, summing to 38 min.", "r²SCAN single point, 11 runs: from 12 s (16 atoms, 4×4×4 k-mesh) to 80 s (32 atoms, 16 k-points, cell with vacuum) on 4 vCPUs, summing to 9.0 min.", "r²SCAN single point with band energies, 4 runs (cell with vacuum): from 66 s (48 atoms, 16 k-points, bands at 28 k-points) to 4.3 min (80 atoms, 24 k-points, bands at 22 k-points) on 16 vCPUs (AMD EPYC), summing to 8.1 min.", "r²SCAN single point with band energies, 2 runs (16 atoms, bands at 1 k-point): 13 s (36 k-points) and 21 s (90 k-points) on 4 vCPUs (AMD EPYC).", "HSE06 single point with band energies (16 atoms, 90 k-points, bands at 1 k-point): 72 s on 16 vCPUs (AMD EPYC).", "HSE06 single point, 4 runs (cell with vacuum): from 5.0 min (32 atoms, 9 k-points) to 23 min (48 atoms, 6 k-points) on 16 vCPUs (AMD EPYC), summing to 40 min.", "Together these used 28 vCPU-hours.", "These runs were for 6 cuts of its faces together."]}}